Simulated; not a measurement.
{"formula": "La2MgS4", "space_group": "Pnma", "property": "lattice thermal conductivity", "of": {"temperature_K": 300}, "method": {"name": "the phonons' Boltzmann equation with three-phonon, four-phonon and isotope scattering, and wave-like tunnelling between branches, on forces from r²SCAN+rVV10", "program": "The DFT code, phono3py 4.13 and FourPhonon 1.3, with our own scripts for the force constants", "known_error": "In our test of r²SCAN near 300 K on 44 crystals that are bonded in three dimensions, it lay typically 13% above single crystals' measured values and 50% above polycrystals', and one in ten was off by a factor of 2."}, "notes": ["The crystal is taken as perfectly ordered, and any mixing of its elements on one kind of site, as in a solid solution, would usually lower the conductivity, and greatly if their masses differ widely.", "The conductivity is a mean over directions, for the perfect lattice as it is at 0 K, whether or not that survives to this temperature.", "The force constants were fitted to the forces in 50 randomly displaced supercells, with Born charges found by perturbation theory with r²SCAN.", "The strongest bonds set the cubic forces' share, which says little of a loosely held atom.", "The carriers' medians are weighted by the heat that each mode carries, and that of the free path needn't be the product of the other two. These medians follow whichever modes still carry the heat, so more scattering can raise them.", "Branches are counted from the lowest at each wavevector.", "The phonons' mesh has 189 wavevectors, and a listed mode's share of the heat is that of all its equivalent wavevectors together. The modes nearest Γ also stand for the longer waves that the mesh misses, so their shares, and those of the lowest frequencies, depend on the mesh.", "Tunnelling between branches is in the conductivity, and is left out of the shares of the heat and of the medians.", "An element's sites are numbered in the order in which the structure lists them.", "Wavevectors q are in the reciprocal axes of the conventional cell.", "The remaining notes are on the crystal's structure and ground state.", "The gap in r²SCAN+rVV10 is typically 20 to 30% too narrow, by our tests."], "structure": {"cell": {"a": 14.031, "b": 8.392, "c": 6.666}, "sites": [["La", "4a", 0, 0, 0], ["La", "4c", 0.2261, 0.25, 0.4835], ["Mg", "4c", 0.4014, 0.25, 0.9177], ["S", "4c", 0.062, 0.25, 0.7369], ["S", "4c", 0.4094, 0.25, 0.277], ["S", "8d", 0.1714, 0.5226, 0.2419]], "relaxed_in": "r²SCAN+rVV10", "starting_structure": "a calculated one from the Materials Project"}, "values": {"conductivity_W_per_m_K": 2.5, "conductivity_by_axis_W_per_m_K": {"a": 1.7, "b": 3.2, "c": 2.6}, "isotopically_pure_conductivity_W_per_m_K": 2.5, "conductivity_in_100_nm_grains_W_per_m_K": 1.6, "conductivity_by_axis_within_one_100_nm_grain_W_per_m_K": {"a": 1.1, "b": 2.1, "c": 1.6}, "frequency_below_which_heat_is_carried_in_100_nm_grains_cm-1": {"50%": 45, "90%": 126}, "percent_of_heat_by_the_lowest_three_branches_in_100_nm_grains": 42, "lattice_thermal_diffusivity_mm2_per_s": 1.9, "isochoric_heat_capacity_MJ_per_m3_K": 1.36, "heat_carriers": {"median_free_path_nm": 46, "median_speed_km_per_s": 2.0, "median_lifetime_ps": 21, "percent_of_heat_capacity_that_carries_half_the_heat": 0.71}, "frequency_below_which_heat_is_carried_cm-1": {"50%": 33, "90%": 99}, "percent_of_heat_by_frequency_cm-1": {"0 to 20": 21, "20 to 40": 42, "40 to 60": 15, "60 to 80": 8, "80 to 100": 4, "100 to 120": 3, "120 to 140": 1, "140 to 160": 1, "over 160": 4}, "percent_of_heat_by_branch": {"1": 19, "2": 28, "3": 7, "4": 12, "5": 2, "6": 4, "7 to 84": 27}, "modes_that_carry_the_most_heat": [{"branch": 4, "at": "q = (0, 0, 1/9)", "equivalent_wavevectors": 2, "frequency_cm-1": 28, "speed_km_per_s": 5.0, "lifetime_ps": 61, "percent_of_heat": 5.5}, {"branch": 3, "at": "q = (0, 1/7, 0)", "equivalent_wavevectors": 2, "frequency_cm-1": 28, "speed_km_per_s": 4.8, "lifetime_ps": 42, "percent_of_heat": 3.7}, {"branch": 2, "at": "q = (0, 0, 1/9)", "equivalent_wavevectors": 2, "frequency_cm-1": 13, "speed_km_per_s": 2.3, "lifetime_ps": 180, "percent_of_heat": 3.3}, {"branch": 2, "at": "q = (1/3, 1/7, 1/9)", "equivalent_wavevectors": 8, "frequency_cm-1": 26, "speed_km_per_s": 2.1, "lifetime_ps": 50, "percent_of_heat": 3.2}, {"branch": 2, "at": "q = (0, 1/7, 0)", "equivalent_wavevectors": 2, "frequency_cm-1": 14, "speed_km_per_s": 2.3, "lifetime_ps": 150, "percent_of_heat": 3.1}, {"branch": 2, "at": "q = (0, 1/7, 1/9)", "equivalent_wavevectors": 4, "frequency_cm-1": 20, "speed_km_per_s": 2.4, "lifetime_ps": 80, "percent_of_heat": 3.1}, {"branch": 2, "at": "q = (1/3, 0, 0)", "equivalent_wavevectors": 2, "frequency_cm-1": 18, "speed_km_per_s": 2.1, "lifetime_ps": 110, "percent_of_heat": 2.9}, {"branch": 4, "at": "q = (0, 1/7, 1/9)", "equivalent_wavevectors": 4, "frequency_cm-1": 38, "speed_km_per_s": 4.2, "lifetime_ps": 20, "percent_of_heat": 2.4}], "heat_capacity_weighted_anharmonic_linewidth_percent_of_frequency": 1.9, "cubic_forces_at_classical_thermal_displacements_percent_of_harmonic": 20, "four_phonon_percent_of_heat_carrying_phonons_scattering": 7, "tunnelling_percent_of_conductivity": 7}, "ground_state": {"method": "r²SCAN+rVV10", "program": "dft", "energy_above_hull_meV_per_atom": 102, "magnetic_order": "none"}, "notes_on_the_results": {"notes": ["The conductivity would be 7% higher without four-phonon scattering, and 1% lower in the relaxation-time approximation.", "Our own correction for the longest sound waves, which phono3py's mesh samples poorly, gives 15% of the conductivity.", "The grains' walls are taken to scatter every phonon. The conductivity in grains includes 0.19 W/(m K) of tunnelling, which was calculated again with the walls' scattering added to the modes' widths. The values by axis within one grain include tunnelling.", "Tunnelling isn't calculated again for the mean values without four-phonon scattering and with one isotope of each element, but is held at 0.19 W/(m K).", "By the fitted force constants, the lowest optical mode at Γ is 27 cm⁻¹, with 79% of its kinetic energy on La (71% on La1) and 21% on S (13% on S1); and the lowest mode of the waves that double the cell, at q = (1/2, 0, 0), is 26 cm⁻¹, with 68% of its kinetic energy on La (38% on La1 and 31% on La2) and 27% on S (12% on S3). Under 40 cm⁻¹ the fit can be off by tens of cm⁻¹, and can hide a weak instability. A mode can be low because its atoms are heavy, so these shares needn't show which atom is held most loosely.", "A separate calculation of its harmonic spectrum, by frozen waves, found no imaginary mode at its own wavevectors.", "The remaining notes are on the crystal's structure and ground state.", "Another structure of this formula, one from the Materials Project in space group Pca2_1, lies 22 meV per atom below the crystal."]}, "run_times": {"this_property": ["Drawing of randomly displaced supercells: 1 s on 4 vCPUs (AMD EPYC).", "r²SCAN+rVV10 single point, 54 runs: from 16 s (140 atoms, 1 k-point) to 2.5 min (140 atoms, 2×2×2 k-mesh) on 16 vCPUs (Intel Xeon), summing to 38 min.", "r²SCAN DFPT permittivity and Born charges with their ground state (28 atoms, 18 k-points, further k-points of its own for the field's response): 33 s on 16 vCPUs (Intel Xeon).", "phono3py and FourPhonon, phonon Boltzmann transport with three-phonon scattering and randomly sampled four-phonon processes, after a fit of force constants to given forces (28 atoms, 189 three-phonon q-points): 5.7 min on 16 vCPUs (AMD EPYC).", "Together these used 12 vCPU-hours."]}}